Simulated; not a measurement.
{"formula": "MgCu6Al6", "space_group": "Immm", "property": "plasma frequency and Fermi velocity", "method": {"name": "r²SCAN", "program": "The DFT code and BoltzTraP2 26.3.1", "known_error": "In our tests on 28 metals, its plasma frequencies missed the measured ones by 13% in the median and were mostly too high, most of all in the magnets Fe and FeSn, at 1.7 and 2.6 times the measured."}, "notes": ["BoltzTraP2 interpolated the bands from 1408 irreducible k-points. The sums over the Fermi surface are at 300 K, without spin–orbit coupling. The plasma frequency is Drude's, unscreened. All electrons are taken to have one mean free path λ, which isn't calculated. Correlations that make electrons heavier are left out."], "structure": {"cell": {"a": 4.979, "b": 8.438, "c": 8.598}, "sites": [["Mg", "2a", 0, 0, 0], ["Cu", "4h", 0, 0.266, 0.5], ["Cu", "8k", 0.25, 0.25, 0.25], ["Al", "4g", 0, 0.3454, 0], ["Al", "4i", 0, 0, 0.3466], ["Al", "4j", 0.5, 0, 0.1933]], "relaxed_in": "r²SCAN", "starting_structure": "a calculated one from the Alexandria database"}, "values": {"plasma_frequency_eV": 5.22, "rms_fermi_velocity_1e5_m_per_s": 7.09, "resistivity_times_mean_free_path_1e-16_ohm_m2": 13.6, "lowest_plasma_frequency_eV": 4.96, "highest_plasma_frequency_eV": 5.67, "resistivity_times_mean_free_path_along_best_axis_1e-16_ohm_m2": 12.3, "resistivity_times_mean_free_path_along_worst_axis_1e-16_ohm_m2": 14.8}, "ground_state": {"method": "r²SCAN", "program": "dft", "energy_above_hull_meV_per_atom": 23, "magnetic_order": "none"}, "notes_on_the_results": {"notes": ["The plasma frequency is 5.67 eV along a, 5.01 along b and 4.96 along c, with a root mean square of 5.22. On their own k-mesh, these sums have 0.29 states per eV and atom at the Fermi level.", "The resistivity times λ is 12.3 × 10⁻¹⁶ Ω m² along a, 14.0 along b and 14.8 along c, with a harmonic mean of 13.6."]}, "run_times": {"this_property": ["r²SCAN single point with band energies, 8 runs (13 atoms, 256 k-points): from 7 s (bands at 72 k-points) to 23 s (bands at 704 k-points) on 16 vCPUs (AMD EPYC), summing to 2.0 min.", "BoltzTraP2, band interpolation and Boltzmann transport, 4 runs (13 atoms): from 8 s (7 bands, 200 irreducible k-points) to 19 s (7 bands, 1,408 irreducible k-points) on 4 vCPUs (AMD EPYC), summing to 45 s.", "Together these used 36 vCPU-minutes."]}}